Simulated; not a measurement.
{"subject": "Segregation of Ta to the coincidence interface of Mo(110) with Ti(0001)", "series": ["Guests at the coincidence interface of Mo(110) with Ti(0001), in which the guest changes", "Ta at the interfaces of Mo (bcc), in which the other material or the faces that meet changes"], "method": "Plane-wave PAW r²SCAN, at a cutoff of 450 eV, with no spin–orbit coupling, zero-point energy or entropy. The periodic cell has 146 sites and one guest for every 1.05 nm² of the interface, 7.7 Å from its images. Its size is fixed, and its second interface, whose atoms are held, is 13.4 Å away across the Mo. The learned potential PET-MAD proposed forms at the interface from 45 starts. r²SCAN relaxed 16 of those forms, mostly the likeliest to be lowest. The perfect crystal, in a cell of 128 sites, was searched likewise. The starts had the guest both on sites and in holes, and an atom that it replaces goes to the perfect crystal. A guest beside a vacancy wasn't tried, and a large one may lie lower there. Nor was it tried on the sites of the Ti or inside that, where it may lie lower. Relaxations ran to 0.015 eV/Å, looser than the program's default, on 3 k-points with a Gaussian smearing of 0.25 eV. Each energy is a single point on 24 k-points, at a smearing of 0.15 eV, with a search for lower electronic states, extrapolated to no smearing. In those the program solves a few k-points and interpolates to the rest, which isn't its default, and the search's trials take a coarser mesh. The other cells' meshes are about as dense. The other methods are such single points on r²SCAN's lowest structures, scaled to their own volume of Mo: PBEsol (330 eV, lengths × 0.9932) and RPBE (330 eV, lengths × 1.008). Neighbours are an element's atoms up to 1.25 times as far as its nearest. A Bader charge is left out where the program warned that the basins are ill-defined. A segregation energy is a form's energy less that of the guest's lowest form in the perfect crystal, so a negative one means that the interface binds it. Whether the guest would dissolve or precipitate isn't tested.", "known_errors": "In our tests on 6 cases at interfaces, twice the area moved the lowest segregation energy by 0.04 eV on average (8% of the mean size, and at most 0.11 eV), and the change in the work of separation by 0.07 eV on average (8% of the mean size, and at most 0.18 eV). Harder searches on other potentials found a form over 0.05 eV lower, in the bulk or at the interface, in none of 20 random cases, and on the faces in 4 of 20. None of those tests had a compound wire or SiO2. ", "lab_check": "Too few measurements could be compared to pass or fail our segregation energies at interfaces. Against the only one, a loosely measured enthalpy at Al's interface with Al₂O₃, r²SCAN bound the guest too weakly, by 57% of the measured size.", "clean_interface": {"method": "r²SCAN", "surface_cells_of_wire_and_partner": [15, 14], "angle_between_their_shortest_lattice_vectors_deg": 0.4, "wire_strain_percent": 0, "partner_principal_strains_percent": [1.4, -0.6], "wire_thickness_A": 13.4, "partner_thickness_A": 9.2, "wire_atoms_in_a_full_layer": 15, "wire_atoms_added_at_the_interface": 0, "wires_outer_layers": [{"atoms": 15, "spacing_from_the_partners_first_layer_A": 2.27}], "pairs_across_the_interface": {"Mo-Ti": {"shortest_A": 2.65, "within_3.77_A": {"pairs_per_nm2": 53.2, "mean_A": 3.0}}}, "work_of_separation_J_m2": 4.78, "work_of_parting_one_layer_within_the_wire_J_m2": 5.77, "partner": "Every layer of it has distorted, by 0.18 to 0.34 Å.", "found_by": "learned potentials' searches over translations and the number of the wire's atoms, with the lowest forms relaxed in r²SCAN. The orientation and termination were chosen, and the interface was kept sharp."}, "in_the_perfect_crystal": [{"form": "in place of Mo", "r²SCAN": {"site_without_the_guest": {"neighbours": "14 Mo at a mean 2.91 Å", "Voronoi_volume_A3": 15.6}, "guest_to_neighbours_A": {"Mo": [2.75, 2.75, 2.75, 2.75, 2.75, 2.75, 2.75, 2.75, 3.15, 3.15, 3.15, 3.15, 3.15, 3.15]}, "guest_Voronoi_volume_A3": 15.9, "largest_move_of_the_host_A": 0.02, "guest_Bader_charge_e": 0.61, "guest_Hirshfeld_moment_muB": 0.0}, "PBEsol": {"guest_Hirshfeld_moment_muB": 0.0}, "RPBE": {"guest_Hirshfeld_moment_muB": 0.0}}], "at_the_interface": [{"form": "in place of Mo, 3.4 Å from the plane", "such_places_per_nm2": 0.95, "r²SCAN": {"site_without_the_guest": {"neighbours": "14 Mo at a mean 2.91 Å", "Voronoi_volume_A3": 15.6}, "guest_to_neighbours_A": {"Mo": [2.72, 2.74, 2.74, 2.75, 2.75, 2.76, 2.76, 2.76, 3.13, 3.14, 3.14, 3.15, 3.17, 3.17]}, "guest_Voronoi_volume_A3": 15.9, "largest_move_of_the_host_A": 0.05, "guest_Hirshfeld_moment_muB": 0.0, "segregation_energy_eV": 0.11}, "PBEsol": {"guest_Hirshfeld_moment_muB": 0.0}, "RPBE": {"guest_Hirshfeld_moment_muB": 0.0}}, {"form": "in place of Mo, 3.4 Å from the plane", "such_places_per_nm2": 0.95, "r²SCAN": {"site_without_the_guest": {"neighbours": "14 Mo at a mean 2.90 Å", "Voronoi_volume_A3": 15.6}, "guest_to_neighbours_A": {"Mo": [2.74, 2.74, 2.74, 2.75, 2.75, 2.76, 2.76, 2.76, 3.13, 3.13, 3.14, 3.15, 3.16, 3.17]}, "guest_Voronoi_volume_A3": 15.9, "largest_move_of_the_host_A": 0.03, "guest_Hirshfeld_moment_muB": 0.0, "segregation_energy_eV": 0.11}}, {"form": "in place of Mo, 3.4 Å from the plane", "such_places_per_nm2": 0.95, "r²SCAN": {"site_without_the_guest": {"neighbours": "14 Mo at a mean 2.90 Å", "Voronoi_volume_A3": 15.5}, "guest_to_neighbours_A": {"Mo": [2.73, 2.74, 2.74, 2.75, 2.75, 2.75, 2.75, 2.77, 3.12, 3.13, 3.14, 3.16, 3.16, 3.17]}, "guest_Voronoi_volume_A3": 15.9, "largest_move_of_the_host_A": 0.07, "guest_Bader_charge_e": 0.61, "guest_Hirshfeld_moment_muB": 0.0, "segregation_energy_eV": 0.11}}, {"form": "in place of Mo, 3.4 Å from the plane", "such_places_per_nm2": 0.95, "r²SCAN": {"site_without_the_guest": {"neighbours": "14 Mo at a mean 2.90 Å", "Voronoi_volume_A3": 15.5}, "guest_to_neighbours_A": {"Mo": [2.71, 2.73, 2.75, 2.75, 2.76, 2.76, 2.76, 2.76, 3.13, 3.13, 3.14, 3.15, 3.16, 3.17]}, "guest_Voronoi_volume_A3": 15.9, "largest_move_of_the_host_A": 0.04, "guest_Hirshfeld_moment_muB": 0.0, "segregation_energy_eV": 0.12}}, {"form": "in place of Mo, 3.3 Å from the plane", "such_places_per_nm2": 0.95, "r²SCAN": {"site_without_the_guest": {"neighbours": "14 Mo at a mean 2.91 Å", "Voronoi_volume_A3": 15.6}, "guest_to_neighbours_A": {"Mo": [2.69, 2.75, 2.75, 2.75, 2.75, 2.76, 2.76, 2.77, 3.12, 3.15, 3.15, 3.15, 3.15, 3.16]}, "guest_Voronoi_volume_A3": 15.9, "largest_move_of_the_host_A": 0.04, "guest_Bader_charge_e": 0.62, "guest_Hirshfeld_moment_muB": 0.0, "segregation_energy_eV": 0.12}}, {"form": "in place of Mo, 3.4 Å from the plane (the tightest site)", "such_places_per_nm2": 0.95, "r²SCAN": {"site_without_the_guest": {"neighbours": "14 Mo at a mean 2.90 Å", "Voronoi_volume_A3": 15.5}, "guest_to_neighbours_A": {"Mo": [2.68, 2.74, 2.75, 2.76, 2.76, 2.76, 2.76, 2.77, 3.12, 3.14, 3.14, 3.15, 3.16, 3.16]}, "guest_Voronoi_volume_A3": 15.8, "largest_move_of_the_host_A": 0.05, "guest_Hirshfeld_moment_muB": 0.0, "segregation_energy_eV": 0.12}}, {"form": "in place of Mo, 1.1 Å from the plane (the roomiest site)", "such_places_per_nm2": 0.95, "r²SCAN": {"site_without_the_guest": {"neighbours": "10 Mo at a mean 2.91 Å and 4 Ti at a mean 3.09 Å", "Voronoi_volume_A3": 16.4}, "guest_to_neighbours_A": {"Mo": [2.75, 2.75, 2.76, 2.76, 2.79, 2.79, 3.16, 3.16, 3.19, 3.21], "Ti": [2.83, 2.85, 3.34, 3.34]}, "guest_Voronoi_volume_A3": 16.8, "largest_move_of_the_host_A": 0.07, "guest_Hirshfeld_moment_muB": 0.0, "segregation_energy_eV": 0.26}}], "lowest_form": {"segregation_energy_eV": {"r²SCAN": 0.11, "PBEsol": 0.09, "RPBE": 0.11}, "agreement": "The methods agree on the sign. In r²SCAN, PBEsol and RPBE the guest prefers the bulk. They span 0.02 eV, or 18% of the largest."}, "cohesion": {"method": "The cell is parted between its two materials by 13 Å of vacuum, with a dipole correction, and relaxed. The change in the work of separation is the guest's energy on the faces less that in its lowest form at the interface (Rice and Wang's measure), so a positive one strengthens it and a negative one embrittles it. This is ideal brittle parting, with no plasticity, and it matters only as far as the guest gathers there. r²SCAN relaxed 4 of the potential's forms on the faces. The two materials stay joined at the cell's second interface.", "lab_check": "This sort missed its lab check, of the sign of a guest's effect on adhesion. With the guest in the lowest form that counted on either face, r²SCAN (in some cases r²SCAN+rVV10) had the right sign in 12 of 13 cases where it lowers a measured adhesion, and in 6 of 11 where it raises one (3 of 11 before we found values on oxides' faces unsound, and stopped counting them). With the guest kept on the wire's face those were 9 of 13 and 9 of 11. Most of the measurements are loose, and a bare face can be far more reactive than a real one.", "doubts": ["Some of these results are doubtful; see the notes after them."], "with_the_guest_on_the_face_of_the_wire": {"form": "in place of Mo, in the outermost plane of the face of Mo", "r²SCAN": {"site_without_the_guest": {"neighbours": "10 Mo at a mean 2.87 Å"}, "guest_to_neighbours_A": {"Mo": [2.74, 2.74, 2.76, 2.76, 2.76, 2.76, 3.14, 3.14, 3.14, 3.14]}, "largest_move_of_the_host_A": 0.04, "guest_Bader_charge_e": 0.45, "guest_Hirshfeld_moment_muB": 0.0, "change_in_work_function_eV": 0.01, "segregation_energy_eV": 0.01}, "PBEsol": {"guest_Hirshfeld_moment_muB": 0.0}, "RPBE": {"guest_Hirshfeld_moment_muB": 0.0}, "change_in_work_of_separation_eV_per_guest": {"r²SCAN": -0.1, "PBEsol": -0.12, "RPBE": -0.09}, "at_this_coverage": {"r²SCAN": {"J_m2": -0.02, "percent_of_the_clean_work": -0.3}}, "agreement": "The methods agree on the sign. In r²SCAN, PBEsol and RPBE it lowers the work of separation of the interface. They span 0.03 eV, or 25% of the largest."}, "with_the_guest_on_the_face_of_the_other_material": {"form": "added, 1.6 Å beyond the outermost plane of the face of Ti", "r²SCAN": {"guest_to_neighbours_A": {"Ti": [2.51, 2.53, 2.86, 2.96]}, "largest_move_of_the_host_A": 0.35, "guest_Hirshfeld_moment_muB": 1.38, "change_in_work_function_eV": -0.19, "segregation_energy_eV": 2.61}, "PBEsol": {"guest_Hirshfeld_moment_muB": 0.97}, "RPBE": {"guest_Hirshfeld_moment_muB": 1.21}, "change_in_work_of_separation_eV_per_guest": {"r²SCAN": 2.51, "PBEsol": 2.41, "RPBE": 2.27}, "at_this_coverage": {"r²SCAN": {"J_m2": 0.38, "percent_of_the_clean_work": 8.0}}, "agreement": "The methods agree on the sign. In r²SCAN, PBEsol and RPBE it raises the work of this parting, which isn't the easiest. They span 0.24 eV, or 10% of the largest."}, "notes_on_the_results": {"doubts": ["In r²SCAN and RPBE, on the faces, the cell without the guest is magnetic, which may be an artefact."]}}, "structure": {"about": "The lowest form at the interface, relaxed in r²SCAN, in Å, from the guest outwards. The interface is normal to z.", "cell": [[0.0, 7.718, 0.0], [-13.643, 0.0, 0.0], [-0.46, 0.285, 22.588]], "atoms": "Ta 0.00 0.00 0.00; Mo 0.91 1.29 2.22; Mo 2.74 0.03 -0.04; Mo -0.93 -1.27 -2.24; Mo 0.92 -2.59 -0.02; Mo -0.92 2.60 0.01; Mo -2.76 0.02 0.02; Mo 0.90 1.32 -2.25; Mo -0.92 -1.36 2.23; Mo 1.81 -1.26 2.22; Mo -1.82 1.24 2.23; Mo 1.80 -1.26 -2.23; Mo -1.83 -2.56 0.02; Mo 1.82 2.59 -0.04; Mo -1.84 1.31 -2.22; Mo -0.02 3.82 2.18; Mo 3.62 -2.53 -0.03; Mo -0.02 -3.83 -2.24; Mo -3.65 -1.26 -2.22; Mo 3.64 1.35 2.21; Mo 3.64 1.31 -2.24; Mo -0.02 0.01 -4.47; Mo -3.65 -1.27 2.24; Mo -3.65 2.60 0.03; Ti 0.20 -0.51 4.49; Ti -0.77 2.24 4.48; Mo 4.56 -1.20 2.18; Mo 2.73 -3.81 2.22; Mo 2.72 -3.83 -2.24; Mo 2.72 0.02 -4.45; Mo -2.74 -3.84 -2.22; Mo -4.56 -2.55 0.02; Mo -2.74 3.84 2.24; Mo 0.90 -2.56 -4.46; Mo 4.55 -1.26 -2.24; Ti -2.69 -0.10 4.49; Mo -4.55 1.32 -2.22; Mo 4.53 2.63 -0.02; Mo -2.74 0.03 -4.47; Mo -0.93 2.59 -4.47; Mo -4.57 1.33 2.24; Ti 2.21 1.45 4.58; Mo 5.44 0.05 -0.01; Mo 1.80 2.59 -4.45; Mo -5.46 0.04 0.02; Mo -1.84 -2.55 -4.47; Ti -1.72 -2.78 4.48; Ti 1.19 -3.34 4.51; Ti 3.24 -1.47 4.55; Mo 3.63 -2.55 -4.45; Ti -3.64 2.57 4.48; Mo -3.65 2.60 -4.47; Mo 6.36 -2.52 0.00; Mo -6.37 -1.25 -2.22; Mo 0.90 1.29 -6.68; Mo -6.39 -1.18 2.22; Mo -4.55 -2.54 -4.46; Mo 6.35 1.41 2.20; Mo 6.37 1.32 -2.22; Mo 4.54 2.60 -4.45; Ti -4.59 -2.49 4.48; Mo -0.92 -1.28 -6.70; Mo -6.37 2.61 0.01; Ti 5.23 0.53 4.46; Ti 0.58 1.05 6.81; Mo 5.46 -3.75 2.17; Mo -5.47 -3.78 2.23; Ti 4.25 3.34 4.48; Mo -5.46 -3.83 -2.22; Mo 5.46 -3.83 -2.23; Ti -1.30 -1.22 6.80; Mo 1.82 -1.29 -6.67; Mo 5.46 0.02 -4.45; Mo -5.46 0.03 -4.46; Mo -1.83 1.30 -6.71; Ti -5.54 0.16 4.48; Ti 1.55 -1.70 6.80; Ti -2.26 1.50 6.80; Mo 3.64 1.29 -6.64; Ti 3.60 0.39 6.80; Mo -0.01 -3.85 -6.69; Mo -3.65 -1.25 -6.71; Ti -0.35 3.77 6.81; Ti 6.20 -2.20 4.45; Ti 2.57 3.25 6.80; Ti -4.19 -0.82 6.80; Mo 4.54 -1.26 -6.64; Mo 2.73 -3.86 -6.66; Mo 6.37 -2.55 -4.45; Mo -6.36 2.60 -4.45; Mo -2.74 -3.83 -6.71; Mo -4.56 1.32 -6.70; Ti -3.22 -3.52 6.80; Ti -6.49 2.83 4.47; Ti 4.61 -2.48 6.78; Ti -5.15 1.90 6.79; Mo 0.00 -0.06 -8.90; Ti 5.57 2.43 6.76; Ti 0.26 -0.64 9.15; Mo 2.71 -0.03 -8.86; Mo 6.35 1.33 -6.67; Mo -0.91 2.54 -8.91; Mo 0.91 -2.65 -8.88; Mo -6.38 -1.24 -6.68; Mo -2.74 0.03 -8.92; Mo 1.80 2.51 -8.84; Mo 5.44 -3.82 -6.65; Ti -0.72 2.11 9.14; Ti 6.54 -0.34 6.76; Mo -5.47 -3.82 -6.69; Mo -1.82 -2.58 -8.92; Ti -2.66 -0.15 9.11; Ti 2.19 1.48 9.13; Ti -6.11 -3.09 6.78; Ti -1.69 -2.87 9.12; Ti 3.21 -1.41 9.11; Ti 1.23 -3.42 9.15; Mo 3.62 -2.58 -8.89; Mo -3.65 2.63 -8.92; Ti -3.62 2.55 9.11; Mo 4.53 2.59 -8.90; Mo -4.57 -2.48 -8.91; Mo 5.44 0.04 -8.89; Mo -5.48 0.11 -8.90; Ti -4.59 -2.47 9.12; Ti 5.26 0.71 9.12; Ti 4.25 3.47 9.13; Ti -5.54 0.24 9.11; Mo 6.36 -2.50 -8.86; Ti 6.22 -2.03 9.10; Ti 1.06 0.95 -11.12; Mo -6.38 2.68 -8.87; Ti -0.84 -1.41 -11.15; Ti -1.80 1.24 -11.15; Ti 2.03 -1.79 -11.13; Ti -6.50 2.96 9.11; Ti 0.11 3.64 -11.14; Ti -3.70 -1.16 -11.16; Ti 4.03 0.17 -11.25; Ti 3.01 3.10 -11.16; Ti -2.75 -3.82 -11.15; Ti -4.65 1.52 -11.16; Ti 5.07 -2.76 -11.24; Ti 6.09 2.03 -11.17; Ti -6.57 -0.78 -11.15; Ti -5.61 -3.51 -11.14"}, "run_times": ["relaxations with the learned potential PET-MAD, which propose the guest's sites, 3 runs (128 to 146 atoms): 131 to 264 s each on 16 vCPUs (AMD EPYC).", "r²SCAN relaxation, 22 runs (128 to 146 atoms): 153 to 1,501 s each on 8 vCPUs (AMD EPYC, AMD EPYC 9755, Intel Xeon).", "r²SCAN single point, with a search for lower electronic states, in the DFT code, 9 runs (128 to 146 atoms): 340 to 1,813 s each on 16 vCPUs (AMD EPYC, AMD EPYC 9755, Intel Xeon).", "r²SCAN single point, with a search for lower electronic states, in the DFT code, 2 runs (128 to 146 atoms): 33 to 49 s each on one H200.", "PBEsol stresses of the perfect crystal, for its lattice, in the DFT code (1 atoms): 5 s on 16 vCPUs (AMD EPYC).", "PBEsol single point, with a search for lower electronic states, in the DFT code, 2 runs (128 to 146 atoms): 184 to 418 s each on 16 vCPUs (AMD EPYC, Intel Xeon).", "PBEsol single point, with a search for lower electronic states, in the DFT code, 2 runs (128 to 146 atoms): 19 to 21 s each on one H200.", "RPBE stresses of the perfect crystal, for its lattice, in the DFT code (1 atoms): 4 s on 16 vCPUs (AMD EPYC).", "RPBE single point, with a search for lower electronic states, in the DFT code, 2 runs (128 to 146 atoms): 265 to 587 s each on 16 vCPUs (Intel Xeon).", "RPBE single point, with a search for lower electronic states, in the DFT code, 5 runs (128 to 147 atoms): 17 to 37 s each on one H100.", "RPBE single point, with a search for lower electronic states, in the DFT code (146 atoms): 21 s on one H200.", "r²SCAN relaxation (146 atoms): 26 s on one H200.", "r²SCAN relaxation, 3 runs (146 to 147 atoms): 652 to 5,604 s each on 16 vCPUs (AMD EPYC, Intel Xeon).", "r²SCAN relaxation, 3 runs (146 to 147 atoms): 32 to 77 s each on one H100.", "r²SCAN single point, with a search for lower electronic states, in the DFT code, 4 runs (146 to 147 atoms): 59 to 276 s each on one H100.", "PBEsol single point, with a search for lower electronic states, in the DFT code, 4 runs (146 to 147 atoms): 35 to 83 s each on one H100."]}